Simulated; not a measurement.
{"formula": "MnTiO3", "space_group": "R-3", "property": "the electronic and static permittivities, Born charges and optical vibrations at Γ", "method": {"name": "a repeat of the dielectric response, starting from the crystal as relaxed in r²SCAN+U (U = 1.7 eV on Mn and 1.4 eV on Ti)", "program": "VASP 6.6.1", "the_first_calculation_was_run_in": "r²SCAN+U, with HSE06's ε∞", "as_run": ["The repeat took the electronic permittivity from our DFT code, so it doesn't test that."], "by_quantity": ["static permittivity: r²SCAN+U, with HSE06's ε∞; with our DFT code's ε∞"], "the_first_calculation_in_general": "Perturbation theory gives the electronic permittivity and, except in most magnets, the Born charges. Where it can't take the ground state's functional, another stands in. Harmonic vibrations give the ions' part. Against measurements, r²SCAN's electronic permittivity was typically 5% off (HSE06's 2%), at worst 31% high or 66% low, and the top frequency 3%. Across 120 crystals, r²SCAN's static permittivity was typically 4% off below 20, and 21% above. Our DFT code gives the electrons' response and force constants. A repeat uses VASP. Our own scripts take slopes where runs give only forces or Berry phases, impose symmetry and sum rules, find the modes, and apply Gonze and Lee's formulas."}, "notes": ["The repeat took the electronic permittivity from our DFT code, so it doesn't test that."], "structure": {"cell": {"a": 5.143, "c": 14.29}, "sites": [["Mn", "6c", 0, 0, 0.1408], ["Ti", "6c", 0, 0, 0.3525], ["O", "18f", 0.015, 0.3775, 0.9227]], "relaxed_in": "r²SCAN+U (U = 1.7 eV on Mn and 1.4 eV on Ti)", "starting_structure": "a measured one from the Crystallography Open Database"}, "values": {"static_permittivity": "20.4 (with our DFT code's ε∞)", "lowest_optical_vibration_at_Γ_in_cm⁻¹": 164, "highest_vibration_at_Γ_without_the_longitudinal_shift_in_cm⁻¹": 678, "highest_vibration_at_Γ_with_the_longitudinal_shift_in_cm⁻¹": 764}, "notes_on_the_results": {"notes": ["VASP calculated the Born charges from Berry phases, and the vibrations at Γ from displacements, in r²SCAN+U, for the crystal as our DFT code relaxed it, in its magnetic order.", "Born charges in e, as means over directions: Mn +2.60, Ti +4.97 (principal values +3.54, +5.69 and +5.69), O −2.52 (principal values −3.72, −2.46 and −1.40).", "Optical vibrations at Γ, without the longitudinal shift, run from 164 to 678 cm⁻¹, and number 27. The lowest one's kinetic energy is 88% Mn and 10% Ti, and the highest one's 95% O. With our DFT code's electronic permittivity, the highest frequency with the field of a long polar wave is 764 cm⁻¹.", "With our DFT code's electronic part, whose mean is 5.04, VASP's charges and vibrations give a static permittivity of 22.7 in the plane of a and b and 15.9 along c, with a mean of 20.4. The polar vibrations' mean frequency, weighted by what each adds and taken over inverse squares, is 286 cm⁻¹."]}, "run_times": {"this_calculation": ["VASP, r²SCAN+U forces in one displaced cell for Γ phonons, 10 runs (10 atoms, 162 k-points, spin-polarised): 4.8 to 8.9 min each on 16 vCPUs, summing to 64 min.", "VASP, r²SCAN+U single point with Berry-phase polarisation, 11 runs (10 atoms, 6×6×6 k-mesh, spin-polarised): 4.2 to 13 min each on 16 vCPUs, summing to 1.7 h.", "Together these used 45 vCPU-hours."]}}